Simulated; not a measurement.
{"formula": "Ba2Ni9B6", "space_group": "R-3c", "property": "relaxed structure and formation energy", "method": {"name": "r²SCAN", "program": "dft", "known_error": "On alloys and other crystals with few anions or none in our tests, it missed measured formation enthalpies by 0.05 eV per atom and volumes by 1.5% on average. Its competing phases and elements may have used one too. Put on one zero, their energies agreed within 0.13 meV per atom in nine of ten, but about one magnetic run in fifty ended in another state."}, "notes": ["A learned potential took the relaxation's first steps, and DFT finished it. No distortion of lower symmetry was looked for, except any that an order of spins or orbitals brings, so the crystal may be unstable against one.", "The hull is built from a list of measured and predicted phases of these elements, in the same method. Most of those were relaxed by a learned potential and then loosely by DFT, which in a few left the potential's cell as it was.", "In our tests the cohesive energies of 22 transition metals missed by 0.4 eV per atom on average, and a compound carries its elements' errors in proportion.", "The states at the Fermi level are averaged over about 0.1 eV.", "A label such as Ni1 counts that element's sites, in the structure's order.", "The formation energy is relative to bcc Ba, ferromagnetic fcc Ni and α-rhombohedral B.", "Our list of phases has no other structure of this formula, so none was compared."], "values": {"formation_energy_eV_per_atom": -0.324, "energy_above_hull_meV_per_atom": 0, "cohesive_energy_eV_per_atom": 5.21, "band_gap_eV": 0.0, "states_at_fermi_level_per_eV_per_atom": 0.37, "unenhanced_sommerfeld_coefficient_mJ_per_K2_per_mol_of_atoms": 0.87, "density_g_per_cm3": 6.98, "volume_Å3_per_atom": 12.15, "magnetic_order": "none", "dimensions_of_bonding": 3, "is_polar": false, "nearest_neighbours_Å": {"B–B": 1.73, "Ni–B": 2.07, "Ba–Ni": 2.95}, "neighbours": {"Ba": "12 Ni at 2.95 to 3.32 Å, 9 B (3 at 3.29, 3 at 3.53 and 3 at 3.60 Å) and 2 Ba at 3.55 and 3.65 Å [3 more B at 3.91 Å]", "Ni1": "4 B (2 at 2.07 and 2 at 2.10 Å), 4 Ni (2 at 2.45 and 2 at 2.50 Å) and 2 Ba at 2.95 Å", "Ni2": "4 B (1 at 2.07, 2 at 2.08 and 1 at 2.16 Å), 4 Ni at 2.44 to 2.50 Å and 3 Ba (1 at 3.06, 1 at 3.31 and 1 at 3.32 Å) [1 more Ni at 3.08 Å]", "B": "1 B at 1.73 Å and 6 Ni at 2.07 to 2.16 Å"}, "lowest_mixture_of_other_formulas": [{"formula": "BaNi12B6", "space_group": "R-3m", "share_of_atoms": 0.838, "formation_energy_eV_per_atom": -0.319, "structure_is_from": "the Materials Project"}, {"formula": "BaB6", "space_group": "Pm-3m", "share_of_atoms": 0.103, "formation_energy_eV_per_atom": -0.503, "structure_is_from": "the Materials Project"}, {"formula": "Ba", "share_of_atoms": 0.059}], "energy_above_that_mixture_meV_per_atom": -5}, "measured": ["Measured at an unlisted temperature: a = 10.029 Å and c = 14.533 Å (Zeitschrift für Kristallographie, 1980; COD 8103485). The relaxed volume is 2.1% smaller. In the measured cell, the relaxed fractional coordinates put every atom within 0.04 Å of its measured place.", "Measured: volume 12.41 Å³/atom (diffraction)."], "structure": {"cell": {"a": 9.969, "c": 14.397}, "sites": [["Ba", "12c", 0, 0, 0.1232], ["Ni", "18e", 0.4679, 0, 0.25], ["Ni", "36f", 0.0139, 0.4886, 0.916], ["B", "36f", 0.0013, 0.3414, 0.8101]], "relaxed_in": "r²SCAN", "before_relaxation": {"source": "a measured one from the Crystallography Open Database", "space_group": "R-3c", "cell": {"a": 10.029, "c": 14.533}, "sites": [["Ba", "12c", 0, 0, 0.1224], ["Ni", "18e", 0.4657, 0, 0.25], ["Ni", "36f", 0.0162, 0.4914, 0.916], ["B", "36f", 0.0021, 0.3449, 0.8101]]}}, "notes_on_the_results": {"notes": ["The relaxed crystal is itself among the listed phases, one from the Materials Project, and the Materials Project or the COD lists a sample in its space group.", "No lower state came from starting with parallel spins."]}, "run_times": {"relaxation_and_ground_state": ["The learned potential PET-OMat, first guess at the structure, which DFT may not use (34 atoms): 11 s on 4 vCPUs (AMD EPYC).", "r²SCAN single point (34 atoms, 3×3×3 k-mesh, spin-polarised): 38 s on 4 vCPUs (AMD EPYC).", "r²SCAN single point, 4 runs (34 atoms): from 12 s (108 k-points, light settings) to 24 s (256 k-points) on 16 vCPUs (AMD EPYC), summing to 76 s.", "r²SCAN relaxation, 2 runs (34 atoms): 33 s (108 k-points, 6 steps) and 37 s (256 k-points, 4 steps) on 16 vCPUs (AMD EPYC).", "r²SCAN single point with band energies (34 atoms, 112 k-points, bands at 101 k-points): 43 s on 16 vCPUs (AMD EPYC).", "Together these used 54 vCPU-minutes."]}}